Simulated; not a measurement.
{"material": "amorphous Al₀.₅Hf₀.₅O₁.₅N₀.₁₇ on GaP", "family": "amorphous insulators on silicon, germanium and other cubic channels", "design": {"channel": "GaP", "host": "Hf", "guest": "Al", "share": 0.5, "nitrogen": 0.1}, "what": "one periodic stack of amorphous Al₀.₅Hf₀.₅O₁.₅N₀.₁₇ and GaP(001), with two interfaces", "formula": "Al24Ga48Hf24N10O81P40", "method": "A stack is periodic, with two abrupt interfaces on GaP(001), and has no native oxide, interlayer, hydrogen or fixed charge. Both of the channel's faces end in Ga. The insulator has just enough extra anions to take the electrons of the faces' cut bonds. The insulator was melted and quenched between the faces by the learned potential PET-MAD, with every mass set to 25 u, under restraints that keep the channel whole, its back bonds free of anions, the anions apart and the film unpolarised. Then r²SCAN relaxed it for up to about eight steps at one k-point, with the channel's inner planes held, and lined up the two sides by the potentials at their atoms. The insulator's edges are medians over 6 cells of the glass alone, which PET-MAD quenched and r²SCAN relaxed. They are from PBE0 with 1/ε∞ of exact exchange, in one snapshot of PET-MAD's zero-point and 300 K vibrations. The channel's edges are HSE06's at r²SCAN's lattice, with the valence edge raised as spin–orbit coupling raises r²SCAN's. The code is our DFT code, but for the channel's lattice and spin–orbit shift and the glass's ε∞, which are VASP's.", "check_against_measurements": {"summary": "This method failed its check, against internal photoemission from one group on 12 channels and photoemission from seven groups on silicon. Between channels, a change in the insulator's conduction edge over the channel's valence edge was 0.68 eV off (root mean square), where 0.5 was allowed and predicting no change gives 0.70. A change of insulator was 0.69 eV off for electrons, against 0.64, and 0.87 for holes, against 0.92. Without silica, both were about twice as far off as predicting no change. Against internal photoemission, the conduction edges of insulators other than silica lay 0.5 eV too low on silicon, on average, and 0.5 eV too high on germanium. Barriers for holes were 0.7 eV too high on average, and Al₂O₃'s and HfO₂'s on silicon 0.9 to 2.3 eV too high. Nine of the alloy channels weren't compared, SiGe among them. The channel's gap, which the barrier for electrons subtracts, is unchecked, as are the density, the permittivity and the bonds.", "properties": {}}, "caveats": ["The potential feels no long-range field, and it sets where the ions near the interface end up, and so the interface's dipole. Melting eight pairs again in r²SCAN moved their mean barriers by up to 0.7 eV, and the standard errors leave that out.", "A stack has a gap if r²SCAN gives it over 0.3 eV at its one k-point. The others are averaged in, and the mean is unsound if they are the majority.", "By our own rule, a cell is partly crystallised if its cations' strongest Bragg peak is over half a perfect crystal's. Glassy ones have 0.15 to 0.4 of it, and some lie between.", "The hybrid's gaps of these glasses can miss those of real films by about 2 eV either way. Silica's is 9.9 eV against a measured 8.9 (Afanas'ev and Stesmans, 2000)."], "against_photoemission": "This very pair wasn't compared. In the check's Al₂O₃ on GaP, the insulator's conduction edge over the channel's valence edge is 0.21 eV below one group's measured value, and the barrier for holes is 1.27 eV above what follows from that group's gap of the insulator. Nitrogen moves the valence edge, and this design may miss by another amount.", "this_stack": {"electron_barrier_ev": 1.63, "hole_barrier_ev": 1.881, "r2scan_gap_at_one_k_point_ev": 2.201}, "mean_of_all_stacks": {"electron_barrier_ev": 1.646, "hole_barrier_ev": 1.864, "percent_with_a_gap": 100.0}, "partly_crystallised": false, "strongest_bragg_peak_of_the_cations": 0.227, "mean_atom_of_the_channel_faces": {"bonds_to_insulator_anions": 2.0, "bonds_to_insulator_cations": 0.188, "bonds_along_the_face": 0.0, "share_with_under_four_bonds": 0.125}, "largest_force_left_ev_angstrom": 0.102, "quench_ps": 13.8, "structure_from_learned_potential": {"lattice_angstrom": [[10.9, 0.0, 0.0], [0.0, 10.9, 0.0], [0.0, 0.0, 30.71]], "sites_fractional": [["Ga", 0.0019, 0.9825, 0.4449], ["Ga", 0.2765, 0.2956, 0.4429], ["Ga", 0.0211, 0.522, 0.4508], ["Ga", 0.2391, 0.7353, 0.4434], ["Ga", 0.5268, 0.025, 0.4306], ["Ga", 0.7464, 0.2367, 0.4444], ["Ga", 0.5168, 0.5139, 0.4364], ["Ga", 0.7475, 0.7452, 0.4517], ["P", 0.1254, 0.387, 0.4009], ["P", 0.3686, 0.1334, 0.4014], ["P", 0.1249, 0.8684, 0.3981], ["P", 0.3774, 0.6313, 0.3974], ["P", 0.6357, 0.3719, 0.3988], ["P", 0.8879, 0.127, 0.4027], ["P", 0.6309, 0.8664, 0.4005], ["P", 0.8777, 0.6275, 0.4045], ["Ga", 0.0041, 0.2547, 0.3562], ["Ga", 0.248, 0.9985, 0.3556], ["Ga", 0.9964, 0.7483, 0.3556], ["Ga", 0.2524, 0.5043, 0.3545], ["Ga", 0.5024, 0.2529, 0.3546], ["Ga", 0.757, 0.0024, 0.3566], ["Ga", 0.5008, 0.7532, 0.3539], ["Ga", 0.7581, 0.5032, 0.3564], ["P", 0.125, 0.125, 0.3106], ["P", 0.375, 0.375, 0.3106], ["P", 0.125, 0.625, 0.3106], ["P", 0.375, 0.875, 0.3106], ["P", 0.625, 0.125, 0.3106], ["P", 0.875, 0.375, 0.3106], ["P", 0.625, 0.625, 0.3106], ["P", 0.875, 0.875, 0.3106], ["Ga", 0.0, 0.0, 0.2662], ["Ga", 0.25, 0.25, 0.2662], ["Ga", 0.0, 0.5, 0.2662], ["Ga", 0.25, 0.75, 0.2662], ["Ga", 0.5, 0.0, 0.2662], ["Ga", 0.75, 0.25, 0.2662], ["Ga", 0.5, 0.5, 0.2662], ["Ga", 0.75, 0.75, 0.2662], ["P", 0.125, 0.375, 0.2218], ["P", 0.375, 0.125, 0.2218], ["P", 0.125, 0.875, 0.2218], ["P", 0.375, 0.625, 0.2218], ["P", 0.625, 0.375, 0.2218], ["P", 0.875, 0.125, 0.2218], ["P", 0.625, 0.875, 0.2218], ["P", 0.875, 0.625, 0.2218], ["Ga", 0.0, 0.25, 0.1775], ["Ga", 0.25, 0.0, 0.1775], ["Ga", 0.0, 0.75, 0.1775], ["Ga", 0.25, 0.5, 0.1775], ["Ga", 0.5, 0.25, 0.1775], ["Ga", 0.75, 0.0, 0.1775], ["Ga", 0.5, 0.75, 0.1775], ["Ga", 0.75, 0.5, 0.1775], ["P", 0.125, 0.125, 0.1331], ["P", 0.375, 0.375, 0.1331], ["P", 0.125, 0.625, 0.1331], ["P", 0.375, 0.875, 0.1331], ["P", 0.625, 0.125, 0.1331], ["P", 0.875, 0.375, 0.1331], ["P", 0.625, 0.625, 0.1331], ["P", 0.875, 0.875, 0.1331], ["Ga", 0.9907, 0.0058, 0.0916], ["Ga", 0.2533, 0.2469, 0.0873], ["Ga", 0.0009, 0.4988, 0.0878], ["Ga", 0.253, 0.7489, 0.0885], ["Ga", 0.5029, 0.9954, 0.088], ["Ga", 0.751, 0.2529, 0.0877], ["Ga", 0.5008, 0.499, 0.089], ["Ga", 0.7568, 0.7513, 0.0867], ["P", 0.119, 0.3646, 0.042], ["P", 0.3799, 0.1182, 0.043], ["P", 0.118, 0.8823, 0.0516], ["P", 0.3818, 0.6199, 0.0414], ["P", 0.6211, 0.3749, 0.0419], ["P", 0.8779, 0.1284, 0.0449], ["P", 0.6371, 0.8827, 0.0413], ["P", 0.8985, 0.6361, 0.0404], ["Ga", 0.0017, 0.2311, 0.9925], ["Ga", 0.2188, 0.0203, 0.0036], ["Ga", 0.0705, 0.7564, 0.9912], ["Ga", 0.2435, 0.49, 0.0013], ["Ga", 0.5177, 0.2206, 0.9957], ["Ga", 0.75, 0.029, 0.9941], ["Ga", 0.5253, 0.7405, 0.0014], ["Ga", 0.7377, 0.5317, 0.0121], ["N", 0.1967, 0.8805, 0.9654], ["O", 0.8594, 0.9324, 0.7047], ["Al", 0.3505, 0.8262, 0.6784], ["Al", 0.9473, 0.6756, 0.8907], ["O", 0.4379, 0.8823, 0.8625], ["Hf", 0.5684, 0.803, 0.7488], ["Hf", 0.9105, 0.6025, 0.6196], ["O", 0.1841, 0.8023, 0.7898], ["O", 0.657, 0.6418, 0.9754], ["Hf", 0.8905, 0.9262, 0.6322], ["Hf", 0.5627, 0.8839, 0.5872], ["Hf", 0.6645, 0.1322, 0.6271], ["O", 0.0012, 0.9887, 0.7752], ["Al", 0.1119, 0.4501, 0.6187], ["N", 0.2322, 0.0633, 0.8098], ["Hf", 0.3835, 0.3965, 0.527], ["Al", 0.0894, 0.6623, 0.7934], ["O", 0.3068, 0.5583, 0.541], ["O", 0.0472, 0.5475, 0.8985], ["O", 0.5352, 0.7069, 0.8184], ["O", 0.3706, 0.3205, 0.6847], ["O", 0.475, 0.2235, 0.5173], ["O", 0.6549, 0.7608, 0.6955], ["O", 0.7449, 0.6956, 0.7713], ["O", 0.1389, 0.2983, 0.645], ["O", 0.6181, 0.6091, 0.4704], ["Hf", 0.7647, 0.2042, 0.9215], ["O", 0.2318, 0.0903, 0.5571], ["O", 0.6925, 0.9415, 0.6309], ["O", 0.8407, 0.1312, 0.6452], ["Al", 0.1924, 0.5734, 0.9203], ["Hf", 0.525, 0.3227, 0.8401], ["O", 0.7921, 0.6122, 0.8956], ["O", 0.9698, 0.7569, 0.6627], ["O", 0.4068, 0.9409, 0.5554], ["O", 0.144, 0.6205, 0.4767], ["O", 0.6295, 0.937, 0.7984], ["Al", 0.2096, 0.228, 0.8214], ["Hf", 0.6247, 0.5527, 0.6891], ["O", 0.388, 0.4853, 0.8242], ["O", 0.8647, 0.7625, 0.5916], ["O", 0.2118, 0.5858, 0.7499], ["O", 0.25, 0.7573, 0.5742], ["O", 0.6489, 0.47, 0.8224], ["O", 0.0024, 0.7299, 0.8389], ["O", 0.4896, 0.7921, 0.9458], ["Al", 0.4308, 0.6155, 0.8574], ["O", 0.7988, 0.5939, 0.6729], ["O", 0.9397, 0.404, 0.6106], ["O", 0.1791, 0.9179, 0.8823], ["N", 0.8523, 0.02, 0.9429], ["O", 0.3884, 0.3093, 0.5881], ["Hf", 0.2608, 0.2418, 0.9251], ["O", 0.594, 0.2482, 0.786], ["O", 0.7566, 0.5346, 0.571], ["O", 0.4425, 0.8263, 0.6316], ["O", 0.3027, 0.8452, 0.4816], ["Al", 0.3889, 0.3994, 0.6363], ["Hf", 0.4135, 0.1259, 0.5703], ["O", 0.5389, 0.1293, 0.846], ["N", 0.5257, 0.5041, 0.6343], ["O", 0.3463, 0.2531, 0.8583], ["O", 0.1181, 0.5123, 0.8192], ["O", 0.942, 0.4536, 0.4965], ["O", 0.0478, 0.0178, 0.6281], ["O", 0.9489, 0.9452, 0.8713], ["Hf", 0.2282, 0.909, 0.534], ["O", 0.5311, 0.6089, 0.7436], ["N", 0.2931, 0.1075, 0.7113], ["O", 0.2703, 0.4944, 0.6194], ["O", 0.1656, 0.6253, 0.9741], ["Hf", 0.376, 0.6507, 0.6023], ["Hf", 0.134, 0.6755, 0.6972], ["Hf", 0.8967, 0.8458, 0.5322], ["Hf", 0.0779, 0.9137, 0.8257], ["O", 0.4629, 0.1056, 0.6336], ["O", 0.2393, 0.4297, 0.94], ["Al", 0.2535, 0.4773, 0.7889], ["O", 0.3008, 0.6677, 0.8912], ["Hf", 0.8763, 0.3662, 0.546], ["O", 0.5955, 0.1758, 0.6939], ["O", 0.0222, 0.1739, 0.7151], ["O", 0.0644, 0.5672, 0.5763], ["N", 0.1265, 0.1335, 0.9623], ["Al", 0.6752, 0.1005, 0.8088], ["O", 0.7509, 0.2705, 0.5049], ["O", 0.7585, 0.0936, 0.8607], ["O", 0.3063, 0.6739, 0.6667], ["O", 0.5442, 0.7079, 0.566], ["O", 0.9963, 0.6848, 0.7461], ["O", 0.8782, 0.8829, 0.4665], ["O", 0.4028, 0.2763, 0.958], ["Al", 0.6502, 0.6867, 0.9188], ["O", 0.1208, 0.2878, 0.8652], ["O", 0.2262, 0.3218, 0.774], ["Al", 0.6281, 0.1679, 0.5187], ["Hf", 0.0459, 0.9637, 0.9294], ["O", 0.8806, 0.3981, 0.8554], ["Al", 0.1252, 0.171, 0.5233], ["O", 0.1919, 0.8586, 0.6956], ["Al", 0.0335, 0.4247, 0.8593], ["O", 0.3982, 0.4099, 0.4612], ["O", 0.6823, 0.4066, 0.7197], ["Al", 0.1595, 0.6459, 0.5383], ["N", 0.4148, 0.8803, 0.7306], ["Al", 0.6751, 0.2542, 0.7357], ["Al", 0.7457, 0.4679, 0.8694], ["O", 0.0975, 0.0357, 0.4916], ["Al", 0.6319, 0.5923, 0.7886], ["O", 0.2262, 0.2846, 0.5007], ["Al", 0.6421, 0.6191, 0.5296], ["O", 0.9827, 0.7769, 0.9362], ["O", 0.0724, 0.7951, 0.5293], ["O", 0.0592, 0.543, 0.6624], ["O", 0.6923, 0.2978, 0.595], ["O", 0.6913, 0.834, 0.8869], ["Hf", 0.252, 0.9578, 0.7478], ["O", 0.8752, 0.987, 0.5678], ["O", 0.55, 0.5873, 0.8926], ["Hf", 0.0013, 0.1893, 0.62], ["N", 0.6474, 0.1483, 0.9673], ["Hf", 0.1847, 0.2513, 0.7088], ["Hf", 0.844, 0.7477, 0.7151], ["Hf", 0.3769, 0.0536, 0.8538], ["Al", 0.5846, 0.8464, 0.8437], ["Al", 0.4323, 0.1679, 0.6857], ["O", 0.8921, 0.2962, 0.9527], ["O", 0.6375, 0.1059, 0.4643], ["O", 0.3415, 0.0585, 0.9165], ["Al", 0.7994, 0.9601, 0.8902], ["N", 0.6066, 0.0687, 0.5652], ["O", 0.7781, 0.1384, 0.7599], ["O", 0.6535, 0.3367, 0.8888], ["N", 0.0011, 0.2314, 0.555], ["Hf", 0.3273, 0.8516, 0.9204], ["Al", 0.6275, 0.4433, 0.5906], ["O", 0.7439, 0.7456, 0.5135], ["O", 0.5497, 0.4733, 0.5403], ["Al", 0.9137, 0.0645, 0.7358]]}, "structure_after_r2scan": {"lattice_angstrom": [[10.9, 0.0, 0.0], [0.0, 10.9, 0.0], [0.0, 0.0, 30.71]], "sites_fractional": [["Ga", 0.9931, 0.9783, 0.4447], ["Ga", 0.272, 0.2905, 0.4425], ["Ga", 0.0169, 0.5175, 0.449], ["Ga", 0.2322, 0.7316, 0.4438], ["Ga", 0.5222, 0.0222, 0.4323], ["Ga", 0.7413, 0.2347, 0.446], ["Ga", 0.5107, 0.5096, 0.4365], ["Ga", 0.7413, 0.7431, 0.4519], ["P", 0.1235, 0.3841, 0.3998], ["P", 0.3667, 0.1308, 0.401], ["P", 0.1207, 0.8665, 0.3983], ["P", 0.3735, 0.6301, 0.3977], ["P", 0.6328, 0.3698, 0.3991], ["P", 0.8831, 0.1266, 0.403], ["P", 0.6269, 0.8658, 0.4004], ["P", 0.8735, 0.6263, 0.4042], ["Ga", 0.0016, 0.2523, 0.356], ["Ga", 0.2458, 0.9959, 0.3558], ["Ga", 0.9938, 0.746, 0.3555], ["Ga", 0.2508, 0.5025, 0.3544], ["Ga", 0.501, 0.2509, 0.3548], ["Ga", 0.7542, 0.0013, 0.3568], ["Ga", 0.4984, 0.7513, 0.3541], ["Ga", 0.7557, 0.5012, 0.3565], ["P", 0.125, 0.125, 0.3106], ["P", 0.375, 0.375, 0.3106], ["P", 0.125, 0.625, 0.3106], ["P", 0.375, 0.875, 0.3106], ["P", 0.625, 0.125, 0.3106], ["P", 0.875, 0.375, 0.3106], ["P", 0.625, 0.625, 0.3106], ["P", 0.875, 0.875, 0.3106], ["Ga", 0.0, 0.0, 0.2662], ["Ga", 0.25, 0.25, 0.2662], ["Ga", 0.0, 0.5, 0.2662], ["Ga", 0.25, 0.75, 0.2662], ["Ga", 0.5, 0.0, 0.2662], ["Ga", 0.75, 0.25, 0.2662], ["Ga", 0.5, 0.5, 0.2662], ["Ga", 0.75, 0.75, 0.2662], ["P", 0.125, 0.375, 0.2218], ["P", 0.375, 0.125, 0.2218], ["P", 0.125, 0.875, 0.2218], ["P", 0.375, 0.625, 0.2218], ["P", 0.625, 0.375, 0.2218], ["P", 0.875, 0.125, 0.2218], ["P", 0.625, 0.875, 0.2218], ["P", 0.875, 0.625, 0.2218], ["Ga", 0.0, 0.25, 0.1775], ["Ga", 0.25, 0.0, 0.1775], ["Ga", 0.0, 0.75, 0.1775], ["Ga", 0.25, 0.5, 0.1775], ["Ga", 0.5, 0.25, 0.1775], ["Ga", 0.75, 0.0, 0.1775], ["Ga", 0.5, 0.75, 0.1775], ["Ga", 0.75, 0.5, 0.1775], ["P", 0.125, 0.125, 0.1331], ["P", 0.375, 0.375, 0.1331], ["P", 0.125, 0.625, 0.1331], ["P", 0.375, 0.875, 0.1331], ["P", 0.625, 0.125, 0.1331], ["P", 0.875, 0.375, 0.1331], ["P", 0.625, 0.625, 0.1331], ["P", 0.875, 0.875, 0.1331], ["Ga", 0.9906, 0.0057, 0.0916], ["Ga", 0.252, 0.2466, 0.087], ["Ga", 0.0004, 0.499, 0.0873], ["Ga", 0.2517, 0.7492, 0.0886], ["Ga", 0.5021, 0.9957, 0.0878], ["Ga", 0.7495, 0.2534, 0.0877], ["Ga", 0.5002, 0.4993, 0.0886], ["Ga", 0.7562, 0.7514, 0.0862], ["P", 0.1166, 0.3635, 0.0416], ["P", 0.3753, 0.1154, 0.0427], ["P", 0.1162, 0.8807, 0.0515], ["P", 0.3776, 0.6191, 0.0411], ["P", 0.6191, 0.3737, 0.0416], ["P", 0.8747, 0.1273, 0.0449], ["P", 0.6352, 0.8827, 0.0406], ["P", 0.8959, 0.6354, 0.0397], ["Ga", 0.996, 0.2317, 0.9924], ["Ga", 0.2123, 0.0197, 0.0024], ["Ga", 0.0647, 0.756, 0.9908], ["Ga", 0.2403, 0.4888, 0.9999], ["Ga", 0.5116, 0.222, 0.9959], ["Ga", 0.7448, 0.0308, 0.9936], ["Ga", 0.5209, 0.7389, 0.0018], ["Ga", 0.7348, 0.5299, 0.0107], ["N", 0.1881, 0.8796, 0.9642], ["O", 0.8475, 0.9301, 0.7045], ["Al", 0.3364, 0.8214, 0.6784], ["Al", 0.9348, 0.6743, 0.8908], ["O", 0.4273, 0.8821, 0.8627], ["Hf", 0.5508, 0.8012, 0.7487], ["Hf", 0.8965, 0.5984, 0.6197], ["O", 0.1718, 0.7974, 0.7903], ["O", 0.6513, 0.6412, 0.9757], ["Hf", 0.8791, 0.9244, 0.6315], ["Hf", 0.5508, 0.8784, 0.5872], ["Hf", 0.6503, 0.1267, 0.6275], ["O", 0.0004, 0.9834, 0.7718], ["Al", 0.0984, 0.4456, 0.618], ["N", 0.2183, 0.0627, 0.81], ["Hf", 0.3729, 0.3927, 0.5266], ["Al", 0.0747, 0.6606, 0.7932], ["O", 0.2954, 0.5535, 0.5407], ["O", 0.0343, 0.5463, 0.8991], ["O", 0.522, 0.7057, 0.8185], ["O", 0.3568, 0.3161, 0.6839], ["O", 0.4665, 0.2197, 0.5171], ["O", 0.6391, 0.7594, 0.696], ["O", 0.7315, 0.6927, 0.7708], ["O", 0.1259, 0.2966, 0.6451], ["O", 0.6113, 0.606, 0.47], ["Hf", 0.7569, 0.2059, 0.9208], ["O", 0.2206, 0.0853, 0.5568], ["O", 0.6815, 0.9361, 0.6304], ["O", 0.8272, 0.1271, 0.6445], ["Al", 0.1808, 0.5722, 0.9197], ["Hf", 0.5134, 0.32, 0.8397], ["O", 0.7792, 0.613, 0.8959], ["O", 0.9552, 0.7538, 0.6625], ["O", 0.3945, 0.9352, 0.5562], ["O", 0.1373, 0.6157, 0.4759], ["O", 0.616, 0.9352, 0.7976], ["Al", 0.1958, 0.2277, 0.8216], ["Hf", 0.6098, 0.5491, 0.689], ["O", 0.3747, 0.4836, 0.8241], ["O", 0.8567, 0.7593, 0.5907], ["O", 0.196, 0.5827, 0.7493], ["O", 0.2357, 0.7511, 0.5743], ["O", 0.6346, 0.4687, 0.8221], ["O", 0.989, 0.7287, 0.8391], ["O", 0.4843, 0.7876, 0.9454], ["Al", 0.4202, 0.6123, 0.8571], ["O", 0.7828, 0.5922, 0.672], ["O", 0.9239, 0.399, 0.6115], ["O", 0.1732, 0.9177, 0.8812], ["N", 0.8455, 0.02, 0.9419], ["O", 0.3717, 0.3054, 0.587], ["Hf", 0.2537, 0.241, 0.9254], ["O", 0.5872, 0.2472, 0.786], ["O", 0.7451, 0.5303, 0.5704], ["O", 0.4302, 0.8196, 0.6319], ["O", 0.2959, 0.8412, 0.4819], ["Al", 0.3742, 0.3947, 0.6353], ["Hf", 0.402, 0.1217, 0.5697], ["O", 0.5241, 0.1272, 0.8444], ["N", 0.5115, 0.5003, 0.6335], ["O", 0.3336, 0.2515, 0.8586], ["O", 0.1042, 0.5115, 0.8193], ["O", 0.9327, 0.4451, 0.4925], ["O", 0.036, 0.0172, 0.6286], ["O", 0.9394, 0.9477, 0.8701], ["Hf", 0.2179, 0.9038, 0.534], ["O", 0.5167, 0.6052, 0.7436], ["N", 0.2787, 0.1066, 0.7114], ["O", 0.256, 0.4913, 0.6191], ["O", 0.1603, 0.6249, 0.9738], ["Hf", 0.3638, 0.6466, 0.6026], ["Hf", 0.1191, 0.673, 0.6967], ["Hf", 0.8876, 0.8426, 0.5319], ["Hf", 0.0689, 0.9128, 0.8252], ["O", 0.449, 0.102, 0.6332], ["O", 0.23, 0.4291, 0.9389], ["Al", 0.2394, 0.4765, 0.7887], ["O", 0.291, 0.6661, 0.8911], ["Hf", 0.8726, 0.3677, 0.5448], ["O", 0.5814, 0.1705, 0.6945], ["O", 0.0093, 0.1735, 0.7141], ["O", 0.0481, 0.5564, 0.5736], ["N", 0.1184, 0.1328, 0.9623], ["Al", 0.6629, 0.0985, 0.8083], ["O", 0.7436, 0.2693, 0.5064], ["O", 0.7455, 0.0925, 0.8602], ["O", 0.2921, 0.6696, 0.6668], ["O", 0.5325, 0.7033, 0.5653], ["O", 0.9814, 0.6827, 0.7459], ["O", 0.8688, 0.8786, 0.4657], ["O", 0.3915, 0.28, 0.9604], ["Al", 0.6358, 0.6882, 0.9193], ["O", 0.1068, 0.2872, 0.8651], ["O", 0.2119, 0.3208, 0.7741], ["Al", 0.6203, 0.166, 0.5203], ["Hf", 0.0374, 0.9627, 0.9281], ["O", 0.8656, 0.3992, 0.8565], ["Al", 0.1159, 0.1667, 0.5231], ["O", 0.1777, 0.8552, 0.6947], ["Al", 0.0195, 0.4237, 0.8596], ["O", 0.3904, 0.4067, 0.4605], ["O", 0.6691, 0.4023, 0.7183], ["Al", 0.1482, 0.6402, 0.5379], ["N", 0.3972, 0.8779, 0.7307], ["Al", 0.6647, 0.25, 0.7351], ["Al", 0.7296, 0.4697, 0.8697], ["O", 0.0868, 0.0311, 0.4917], ["Al", 0.6185, 0.5913, 0.7884], ["O", 0.2173, 0.279, 0.4995], ["Al", 0.6316, 0.6157, 0.5292], ["O", 0.9748, 0.7769, 0.9357], ["O", 0.0622, 0.7892, 0.5277], ["O", 0.0462, 0.542, 0.6608], ["O", 0.6712, 0.2909, 0.5956], ["O", 0.6799, 0.8349, 0.8866], ["Hf", 0.2319, 0.958, 0.7465], ["O", 0.8667, 0.9846, 0.567], ["O", 0.5399, 0.5852, 0.8925], ["Hf", 0.9877, 0.1886, 0.6205], ["N", 0.64, 0.1491, 0.9668], ["Hf", 0.1721, 0.2517, 0.7089], ["Hf", 0.8291, 0.7459, 0.7147], ["Hf", 0.3623, 0.0517, 0.8542], ["Al", 0.5733, 0.8459, 0.8433], ["Al", 0.4187, 0.1636, 0.6854], ["O", 0.8836, 0.2957, 0.9532], ["O", 0.633, 0.1042, 0.4652], ["O", 0.3315, 0.0602, 0.9172], ["Al", 0.7894, 0.9601, 0.8896], ["N", 0.594, 0.062, 0.5651], ["O", 0.7682, 0.1336, 0.7595], ["O", 0.6404, 0.3348, 0.8888], ["N", 0.9944, 0.2322, 0.5553], ["Hf", 0.3195, 0.8468, 0.9199], ["Al", 0.6151, 0.4387, 0.5899], ["O", 0.7347, 0.7424, 0.5136], ["O", 0.5392, 0.4697, 0.5393], ["Al", 0.9041, 0.061, 0.735]]}, "definitions": "The barrier for holes is the channel's valence edge less the insulator's, and that for electrons is the insulator's conduction edge less the channel's. By our own rule, the glass's valence edge passes over one filled level for every 20 anions, which in oxides usually puts it 0.2 to 0.7 eV under the highest, and with nitrogen can put it further. Its conduction edge passes over up to as many empty levels that are spread over fewer than ten atoms.", "run_times": ["r²SCAN and HSE06 on the channel's crystal in our DFT code (8 atoms): 15 s on 16 vCPUs (AMD EPYC).", "melt, quench and vibrations of the glass with PET-MAD, 6 runs (112 atoms): 1,191 to 1,265 s each on 4 vCPUs (Intel Xeon).", "r²SCAN relaxation of the glass in our DFT code, 6 runs (112 atoms): 150 to 450 s each on 16 vCPUs (AMD EPYC).", "levels of the glass in our DFT code, once with HSE06 and twice with dielectric-dependent PBE0, 6 runs (112 atoms): 351 to 1,227 s each on 16 vCPUs (AMD EPYC, Intel Xeon).", "melt and quench of the insulator on the channel with PET-MAD, 10 runs (227 atoms): 668 to 1,456 s each on 16 vCPUs (AMD EPYC, Intel Xeon).", "r²SCAN relaxation of the stack in our DFT code, 10 runs (227 atoms): 194 to 784 s each on 16 vCPUs (AMD EPYC, Intel Xeon)."]}